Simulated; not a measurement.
{"formula": "Y9Al3O2", "space_group": "P-3m1", "property": "electric field gradients and quadrupole couplings", "method": {"name": "r²SCAN", "program": "dft", "known_error": "In our tests on 74 crystals, none a known magnet or with a U, 83 quadrupole couplings lay typically 10% from the measured ones, but small ones can be far off, and in four salts with nearly degenerate d orbitals Fe's Mössbauer splittings were mostly 1.6 to 3 times too large."}, "notes": ["The gradients are for atoms at rest. Vzz is the tensor's principal value of largest size. A coupling is the size of eQVzz/h, for the isotope's tabulated quadrupole moment Q (Stone, IAEA, INDC(NDS)-0833, 2021). A site's number counts its element's sites in the structure's order.", "The gradients are those of the magnetic state, whose order, uneven filling of the orbitals or slight distortion can give a site a gradient or an asymmetry that the structure's symmetry forbids. Where it makes a site's atoms differ, the largest is given. An NQR line leaves out the hyperfine field of that order, which would split it."], "caution": "Some of these results are doubtful; see the notes after them.", "values": {"sites": {"Y1": {"Vzz_1e21_V_per_m2": -5.94, "asymmetry": 0.13}, "Y2": {"Vzz_1e21_V_per_m2": -4.39, "asymmetry": 0.04}, "Al1": {"Vzz_1e21_V_per_m2": 0.06, "asymmetry": 0.0, "Vzz_axis": "along c", "isotope": "27Al", "quadrupole_coupling_size_MHz": 0.222, "highest_NQR_line_MHz": 0.067}, "Al2": {"Vzz_1e21_V_per_m2": -0.08, "asymmetry": 0.0, "Vzz_axis": "along c", "isotope": "27Al", "quadrupole_coupling_size_MHz": 0.29, "highest_NQR_line_MHz": 0.087}, "O": {"Vzz_1e21_V_per_m2": 0.01}}}, "structure": {"cell": {"a": 6.738, "c": 8.26}, "sites": [["Y", "3e", 0.5, 0, 0], ["Y", "6i", 0.1675, 0.8325, 0.3325], ["Al", "1a", 0, 0, 0], ["Al", "2d", "1/3", "2/3", 0.6669], ["O", "2d", "1/3", "2/3", 0.1587]], "relaxed_in": "r²SCAN", "starting_structure": "a guess, made by putting other elements into a known structure and scaling its cell"}, "ground_state": {"method": "r²SCAN", "program": "dft", "energy_above_hull_meV_per_atom": 49, "magnetic_order": "ferromagnetic"}, "notes_on_the_results": {"notes": ["By Löwdin's projections, Al1's p orbital along the axis of Vzz holds 0.87 electrons, and the two across it 0.88 each on average; Al2's p orbital along the axis of Vzz holds 0.88 electrons, and the two across it 0.87 each on average. These counts move charge from anions to cations, so they compare only between sites with like neighbours, and to about 0.03 electron. In our tests an imbalance of under 0.2 electron followed the gradient poorly.", "At Y1, Y2 and O, a coarser mesh of k-points may change the gradient by up to a quarter, or by 0.04 × 10²¹ V/m² where it is small.", "At O the asymmetry comes out as 0.00, and 17O's coupling and highest NQR line as 0.0056 and 0.0017 MHz. Only Vzz is given as a value, and it shows only that the gradient is near zero, since in a metal so small a one may be mostly the k-mesh's noise.", "The remaining notes are on the crystal's structure and ground state.", "DFT often gives a metal weak moments that the real one lacks, so this one's may not be real."]}, "run_times": {"this_property": ["r²SCAN single point with electric field gradients, 2 runs (14 atoms, spin-polarised): 23 s (288 k-points) and 49 s (800 k-points) on 16 vCPUs (AMD EPYC).", "r²SCAN single point (14 atoms, 288 k-points, spin-polarised): 24 s on 16 vCPUs (AMD EPYC).", "Together these used 26 vCPU-minutes."]}}